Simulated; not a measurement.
{"formula": "MgMoN2", "space_group": "P6_3/mmc", "property": "point defect", "of": {"defect": "Mg vacancy"}, "method": {"name": "r²SCAN supercell at one k-point, searched from several starting structures in PBEsol, corrected for its size, and set against HSE06's band edges", "program": "VASP 6.6.1, with our DFT code for the band edges and the permittivity, and pydefect 0.10.1 for the correction", "known_error": "This sort of defect wasn't checked systematically, but donors' levels deeper than 0.1 eV were 0.4 eV from measured ones on average, and anion vacancies' 0.6 eV; formation energies were 0.5 eV off for Schottky and Frenkel pairs, nearly all in halides, and a like calculation of neutral oxygen vacancies was 0.8 eV off."}, "notes": ["Charges from +2 to −2 were calculated, in a supercell of 96 atoms whose images lie 10.1 Å apart. There, at one mean-value k-point, away from Γ, VASP relaxed ten defect structures with PBEsol, and then, with r²SCAN, the best at each charge that the defect held. A relaxation stops, often at its first step in the second functional, once it is predicted to gain under 4 meV more in the first or 8 meV in the second, and that gain is counted. One that runs out of steps may have up to 50 meV left. The size correction (after Kumagai and Oba) uses a static permittivity of 11.0 to 17.3 by axis.", "At a charge of 0 or above, the vacancy's holes can bond the anions around it in many ways. So further starting structures brought those anions together, or moved one towards the empty site. The most promising new structures, if any, were also relaxed in r²SCAN, and count where it finds them clearly lower. A still lower one isn't ruled out."], "values": {"host_band_gap_eV": 1.24, "stable_charges": [0, -1, -2], "transition_levels": [{"charges": "0/-1", "above_valence_band_eV": 0.03, "below_conduction_band_eV": 1.22, "kind": "shallow acceptor"}, {"charges": "-1/-2", "above_valence_band_eV": 0.1, "below_conduction_band_eV": 1.14, "kind": "shallow acceptor"}], "formation_energy_with_fermi_level_at_valence_band_top_eV": {"0": 1.04, "-1": 1.06, "-2": 1.17}, "formation_energy_with_fermi_level_in_mid_gap_eV": -0.08, "growth_for_these_energies": {"favours_the_defect": "most", "chemical_potentials_from_elements_at_0_K_eV": {"Mg": -2.13}, "in_equilibrium_with": ["N₂ gas at 1000 K and 1 bar", "solid Mo₅N₆ (structure by analogy)"]}, "opposite_growth": {"chemical_potentials_from_elements_at_0_K_eV": {"Mg": -0.17}, "in_equilibrium_with": ["elemental Mo", "solid Mg₃N₂ from the Materials Project"], "adds_to_formation_energy_eV": 1.96}}, "structure": {"cell": {"a": 2.909, "c": 10.527}, "sites": [["Mg", "2a", 0, 0, 0], ["Mo", "2c", "1/3", "2/3", 0.25], ["N", "4f", "1/3", "2/3", 0.6275]], "relaxed_in": "r²SCAN", "starting_structure": "a measured one from the Crystallography Open Database"}, "ground_state": {"method": "r²SCAN", "program": "our DFT code", "energy_above_hull_meV_per_atom": 0, "magnetic_order": "none"}, "notes_on_the_results": {"notes": ["Aligned by the mean electrostatic potential, HSE06's valence-band top lies 0.35 eV below r²SCAN's, and its conduction-band bottom 0.05 eV above r²SCAN's, whose gap is 0.84 eV with the supercell's settings. Unless it is said below, a deep level stays put while those edges move, so its depth changes by that edge's shift.", "The level (0/−1) is shallow: no deeper state of its hole was found by a search that began in PBEsol, and a hydrogen-like model with a calculated band mass of 0.43 free-electron masses binds it by roughly 0.026 eV. The level (−1/−2) is shallow: no deeper state of its hole was found by a search that began in PBEsol, and a hydrogen-like model with a calculated band mass of 0.43 free-electron masses binds it by roughly 0.1 eV.", "At a charge of −2, its 6 nearest N (at first 2.15 Å away) move about 0.05 Å outwards.", "N₂ is taken as no richer than at 1000 K and 1 bar, and all else is at 0 K. With the Fermi level less than 0.66 eV below the conduction-band bottom its energy is below zero, so it would form until it had pushed the Fermi level back.", "The remaining notes are on the crystal's structure and ground state.", "At its size, the gap in r²SCAN is typically 20 to 40% too narrow, by our tests, and can be under half the real one."]}, "run_times": {"this_property": ["Our DFT code, r²SCAN single point (8 atoms, 192 k-points): 4 s on 4 vCPUs (AMD EPYC).", "Our DFT code, HSE06 single point with band energies (8 atoms, 243 k-points, bands at 1 k-point): 13 s on 16 vCPUs (AMD EPYC).", "Our DFT code, HSE06 single point (8 atoms, 243 k-points): 11 s on 16 vCPUs (AMD EPYC).", "Our DFT code, r²SCAN single point with band energies (8 atoms, 300 k-points, bands at 4 k-points): 5 s on 4 vCPUs (AMD EPYC).", "Our DFT code, r²SCAN DFPT Γ-point phonons, permittivity and Born charges with their ground state (8 atoms, 243 k-points, further k-points of its own for the field's response): 12 s on 16 vCPUs (AMD EPYC).", "pydefect, finite-size charge corrections, 5 runs: 2 to 3 s each on 4 vCPUs, summing to 11 s.", "Its runs, timed or not, include those on the perfect crystal, and any on an element, but not those behind its hull of competing phases."]}}